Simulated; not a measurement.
{"formula": "Fe2TeO6", "space_group": "P4_2/mnm", "property": "electronic permittivity and Born charges", "method": {"name": "HSE06 perturbation theory, with the ions held, on the structure from r²SCAN+U (U = 2.5 eV on Fe), in its magnetic order", "program": "dft", "known_error": "In our tests of HSE06 on 15 magnetic insulators, beside four in which it gave no value or didn't finish, the electronic permittivity was typically 6% from the measured one, and no crystal's mean error was much over 10%, except in two compounds of Eu, whose values were 20 and 51% too high."}, "notes": ["The indices and the reflectance, at normal incidence, hold well below the gap and above the vibrations, and the polarisability is by Clausius and Mossotti's relation. A single permittivity is a mean over directions, and the single index and the reflectance follow from the mean electronic permittivity. The principal indices are listed lowest first, and the birefringence is their spread.", "Tensors have x along a and y in the plane of a and b, and a Born tensor is that of the atom at its site's listed position, with a row for each direction of the field. An element's sites are numbered in the structure's order.", "The structure's stability wasn't tested in HSE06.", "The values leave out spin–orbit coupling.", "The remaining notes are on the crystal's structure and ground state.", "In our tests on oxides, the gap in r²SCAN with a U missed measured ones by 0.5 eV on average, and was about as often too wide as too narrow.", "r²SCAN+U can choose the wrong magnetic order, or give one to a crystal that really has none."], "structure": {"cell": {"a": 4.618, "c": 9.125}, "sites": [["Fe", "4e", 0, 0, 0.3348], ["Te", "2a", 0, 0, 0], ["O", "4f", 0.2961, 0.2961, 0], ["O", "8j", 0.3077, 0.3077, 0.3396]], "relaxed_in": "r²SCAN+U (U = 2.5 eV on Fe)", "starting_structure": "a measured one from the Crystallography Open Database"}, "values": {"electronic_permittivity": 4.94, "refractive_index": 2.22, "principal_refractive_indices": [2.175, 2.175, 2.315], "birefringence": 0.14, "reflectance_below_the_gap": 0.144, "electronic_polarisability_Å3_per_formula_unit": 13.2, "electronic_permittivity_tensor": [[4.73, 0, 0], [0, 4.73, 0], [0, 0, 5.36]], "born_charges_e": [{"site": "Fe", "mean": 4.1, "tensor": [[3.91, 0.52, 0], [0.52, 3.91, 0], [0, 0, 4.47]]}, {"site": "Te", "mean": 5.81, "tensor": [[5.7, 0.81, 0], [0.81, 5.7, 0], [0, 0, 6.02]]}, {"site": "O1", "mean": -2.39, "tensor": [[-2.38, -1.08, 0], [-1.08, -2.38, 0], [0, 0, -2.42]]}, {"site": "O2", "mean": -2.31, "tensor": [[-2.19, -0.87, -0.07], [-0.87, -2.19, -0.07], [0, 0, -2.53]]}]}, "ground_state": {"method": "r²SCAN+U", "program": "dft", "energy_above_hull_meV_per_atom": 0, "magnetic_order": "antiferromagnetic"}, "run_times": {"this_property": ["HSE06 single point (18 atoms, 32 k-points, spin-polarised): 88 s on 16 vCPUs (AMD EPYC).", "HSE06 DFPT permittivity and Born charges with their ground state (18 atoms, 32 k-points, spin-polarised): 6.4 min on 32 vCPUs (AMD EPYC).", "Together these used 3.8 vCPU-hours."]}}